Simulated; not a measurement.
{"formula": "NbW6Mo3", "space_group": "P2_1/m", "property": "electric field gradients and quadrupole couplings", "method": {"name": "r²SCAN", "program": "dft", "known_error": "In our tests on 74 crystals, 83 quadrupole couplings of various elements lay typically 10% from the measured ones, and within 25% four times in five, though small ones can be far off."}, "notes": ["The gradients are for atoms at rest. Vzz is the tensor's principal value of largest size. A coupling is the size of eQVzz/h, for the isotope's tabulated quadrupole moment Q (Stone, IAEA, INDC(NDS)-0833, 2021). A site's number counts its element's sites in the structure's order.", "Spin–orbit coupling is left out, which can move the gradients at and beside W. In our tests it moved some heavy elements' by next to nothing, and Bi's in Bi₂Se₃ by over half.", "We haven't compared a gradient at W1, W2, W3, W4, W5 and W6 with measurement, so the known error doesn't cover it."], "caution": "Some of these results are doubtful; see the notes after them.", "structure": {"cell": {"a": 7.778, "b": 4.487, "c": 9.532, "beta": 105.85}, "sites": [["Nb", "2e", 0.0504, 0.25, 0.3989], ["W", "2e", 0.1537, 0.25, 0.7039], ["W", "2e", 0.3515, 0.25, 0.2978], ["W", "2e", 0.5505, 0.25, 0.9012], ["W", "2e", 0.745, 0.25, 0.4995], ["W", "2e", 0.8494, 0.25, 0.8018], ["W", "2e", 0.9492, 0.25, 0.0975], ["Mo", "2e", 0.2507, 0.25, 0.9995], ["Mo", "2e", 0.4512, 0.25, 0.6007], ["Mo", "2e", 0.6482, 0.25, 0.1991]], "relaxed_in": "r²SCAN", "starting_structure": "a calculated one from the Alexandria database"}, "values": {"sites": {"Nb": {"Vzz_1e21_V_per_m2": 1.08, "asymmetry": 0.25, "Vzz_axis": "at 51° to its shortest bond (to W)", "isotope": "93Nb", "quadrupole_coupling_size_MHz": 8.37, "highest_NQR_line_MHz": 1.39}, "W1": {"Vzz_1e21_V_per_m2": -2.15, "asymmetry": 0.36}, "W2": {"Vzz_1e21_V_per_m2": 2.6, "asymmetry": 0.67}, "W3": {"Vzz_1e21_V_per_m2": -1.77, "asymmetry": 0.83}, "W4": {"Vzz_1e21_V_per_m2": -1.65, "asymmetry": 0.09}, "W5": {"Vzz_1e21_V_per_m2": 2.71, "asymmetry": 0.04}, "W6": {"Vzz_1e21_V_per_m2": 1.72, "asymmetry": 0.92}, "Mo1": {"Vzz_1e21_V_per_m2": null}, "Mo2": {"Vzz_1e21_V_per_m2": -1.13, "asymmetry": 0.05, "isotope": "95Mo", "quadrupole_coupling_size_MHz": 0.6, "highest_NQR_line_MHz": 0.18}, "Mo3": {"Vzz_1e21_V_per_m2": -1.27, "asymmetry": 0.0, "isotope": "95Mo", "quadrupole_coupling_size_MHz": 0.675, "highest_NQR_line_MHz": 0.203}}}, "ground_state": {"method": "r²SCAN", "program": "dft", "energy_above_hull_meV_per_atom": 19, "magnetic_order": "none"}, "notes_on_the_results": {"notes": ["In 10²¹ V/m², Vzz comes out as −0.13 (asymmetry 0.24) at Mo1. That isn't given as a value, since it changes much with the k-points.", "At Nb, a coarser mesh of k-points changes the gradient by 12%.", "By Löwdin's projections, Nb's d orbitals hold 4.38 electrons, and dxy + dx²−y² − (dxz + dyz)/2 − dz² is 0.00, with z along the axis of Vzz. These counts move charge from anions to cations, so they compare only between sites with like neighbours, and to about 0.03 electron. A positive imbalance makes Vzz more positive, but uneven p orbitals, which aren't counted, often outweigh it.", "At W1, W2, W3, W4, W5, W6, Mo2 and Mo3, a coarser mesh of k-points may change the gradient by up to a quarter, or by 0.04 × 10²¹ V/m² where it is small.", "Where the asymmetry is near 1, Vzz's sign and axis say little."]}, "run_times": {"this_property": ["r²SCAN single point with electric field gradients, 2 runs (20 atoms): 23 s (280 k-points) and 49 s (576 k-points) on 16 vCPUs.", "r²SCAN single point (20 atoms, 280 k-points): 33 s on 16 vCPUs (AMD EPYC).", "Together these used 28 vCPU-minutes."]}}